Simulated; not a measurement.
{"property": "migration barrier of a dopant or an impurity", "host": "Al", "host_structure": "fcc", "guest": "Zr", "defect": "Zr on a site of Al, paired with a vacancy of Al", "definition": "The highest point of the lowest path that was found on which the guest can travel without end in at least one direction, counted from the defect's lowest form (a form is a relaxed local minimum). As for diffusion in equilibrium, the path needn't pass through that form, though a guest that starts there has to get out of it first. Only paths on which the vacancy stays within 4.0 Å of the guest's site count, so the path has any way that the vacancy needs round the guest as well as their exchange. It leaves out the energy to form the vacancy.", "method": "Plane-wave PAW DFT in our DFT code, on the host's r²SCAN lattice, with the supercell fixed and all atoms free. Forms were relaxed from many starts and joined by climbing-image elastic bands, in r²SCAN at 420 eV, in 108 sites with 3×3×3 k-points. In all it took 7 relaxations and 7 bands in r²SCAN. r²SCAN's barrier is from single points on the deciding structures, at 520 eV with 6×6×6 k-points. It has no spin polarisation. There is no zero-point, thermal, spin–orbit or added dispersion term.", "known_errors": "r²SCAN missed 10 measured activation energies of solutes in Cu and Al by 0.23 eV on average (at worst 0.56 too low). No other host was checked. The search can miss a lower form or path. A second one, with other random starts and twice the effort, moved 3 of 97 barriers by over 0.1 eV. VASP, on the same structures, came within 0.02 eV of 18 r²SCAN barriers of closed-shell defects in hosts with a gap, on average, and 0.11 at worst.", "migration_barrier_eV": {"r2SCAN": 1.33}, "r2SCAN_barrier_is_for_travel": "in all three dimensions", "highest_hop_in_which_the_guest_moves": {"top_over_the_lowest_form_eV": {"r2SCAN": 1.33}, "top_over_its_own_lower_end_in_r2SCAN_as_relaxed_eV": 1.07}, "diffusion_by_thermal_vacancies": {"about": "The activation energy is the formation energy, less the binding (positive if they attract), plus the migration barrier, all in r²SCAN.", "r2SCAN_vacancy_formation_eV": 0.79, "r2SCAN_binding_of_the_lowest_pair_eV": 0.16, "r2SCAN_activation_energy_eV": 1.95}, "directions": {"about": "These are r²SCAN's as relaxed, and those by extent count from form A. Directions and planes are in the conventional cell, and stand for their equivalents, which together may span more dimensions than one path does. All but the lowest had a lighter search, and so are upper bounds.", "r2SCAN_barriers_by_extent_of_travel_eV": {"in all three dimensions": 1.32}}, "path": {"about": "Structures and energies here are r²SCAN's as relaxed, before the final single points, and energies count from form A. A letter stands for all of a form's copies by symmetry, and a hop may be taken either way. Up to five of the lowest forms are listed, with those on the path. Other atoms than those named may lie well off their sites.", "forms": {"A": {"r2SCAN_energy_eV": 0.0, "is": "Zr on a site of Al, with a site of Al empty 4.0 Å from its own. Nearest to the guest are 12 Al at 2.85 to 2.87 Å."}, "B": {"r2SCAN_energy_eV": 0.25, "is": "Zr on a site of Al, with a site of Al empty 2.8 Å from its own. Nearest to the guest are 11 Al at 2.84 to 2.94 Å."}}, "hops": [{"hop": 1, "between": ["B", "A"], "largest_moves": "Al by 2.6 Å", "r2SCAN_energies_along_it_eV": [0.25, 0.38, 0.64, 0.75, 0.68, 0.42, 0.13, 0.0]}, {"hop": 2, "between": ["B", "B"], "largest_moves": "Zr by 2.5 Å", "r2SCAN_energies_along_it_eV": [0.25, 0.45, 1.0, 1.32, 1.03, 0.47, 0.25], "is_the_highest": true}], "a_sequence_of_hops_that_repeats": [1, 2, 1], "at_the_highest_saddle": "Nearest to the guest are 4 Al at 2.71 Å and 4 Al at 3.07 Å."}, "r2SCAN_as_relaxed_by_sites_in_the_supercell_eV": {"108": 1.32}, "structures": {"about": "The cells are the host's r²SCAN ones. The atoms are those within 4.5 Å of the guest, in Å from it, as r²SCAN relaxed them. The saddle needn't lie beside the lowest form.", "space_group": "Fm-3m (225)", "conventional_cell_ang": [[3.992, 0.0, 0.0], [0.0, 3.992, 0.0], [0.0, 0.0, 3.992]], "supercell_ang": [[0.0, 0.0, 11.975], [11.975, 0.0, 0.0], [0.0, 11.975, 0.0]], "lowest_form": ["Zr 0.00 0.00 0.00", "Al -2.04 -2.00 0.00", "Al -2.04 0.00 -2.00", "Al -2.04 0.00 2.00", "Al -2.04 2.00 0.00", "Al 0.02 -2.02 -2.02", "Al 0.02 2.02 -2.02", "Al 0.02 -2.02 2.02", "Al 0.02 2.02 2.02", "Al 2.04 -2.02 0.00", "Al 2.04 0.00 -2.02", "Al 2.04 0.00 2.02", "Al 2.04 2.02 0.00", "Al 0.01 0.00 -3.98", "Al 0.01 -3.98 0.00", "Al 0.01 3.98 0.00", "Al 0.01 0.00 3.99", "Al 4.03 0.00 0.00"], "highest_saddle": ["Zr 0.00 0.00 0.00", "Al -1.07 1.07 2.25", "Al 1.07 -1.07 2.25", "Al -1.07 1.07 -2.25", "Al 1.07 -1.07 -2.25", "Al -2.91 0.98 0.00", "Al -0.98 2.91 0.00", "Al 0.98 -2.91 0.00", "Al 2.91 -0.98 0.00", "Al 0.98 2.91 1.95", "Al -2.91 -0.98 1.95", "Al 2.91 0.97 1.95", "Al -0.97 -2.91 1.95", "Al -2.91 -0.98 -1.95", "Al 0.98 2.91 -1.95", "Al 2.91 0.97 -1.95", "Al -0.97 -2.91 -1.95", "Al 2.96 2.96 0.00", "Al -2.96 -2.96 0.00", "Al 1.01 1.01 4.06", "Al -1.01 -1.01 4.06", "Al 1.01 1.01 -4.06", "Al -1.01 -1.01 -4.06"]}, "warnings_in_any_run_including_those_set_aside": {"cutoff_below_recommended": "The cutoff of 420 eV is below the recommended 500 eV."}, "run_times": ["a stretch of the search, which is many r²SCAN relaxations and elastic bands, in our DFT code (107 atoms): 2,902 s on 16 vCPUs (AMD EPYC).", "r²SCAN single point, at the higher cutoff and on the finer mesh, in our DFT code, 3 runs (107 atoms): 296 to 465 s each on 16 vCPUs (AMD EPYC).", "r²SCAN relaxation and single point of a cell without the pair, in our DFT code, 3 runs (107 to 108 atoms): 480 to 530 s each on 16 vCPUs (AMD EPYC)."]}